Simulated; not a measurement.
{"formula": "Tl2Pb3HfSe6", "space_group": "C2/m", "property": "relaxed structure and formation energy", "method": {"name": "r²SCAN+rVV10", "program": "dft"}, "notes": ["A learned potential took the relaxation's first steps, and DFT finished it. No distortion of lower symmetry was looked for, except any that an order of spins or orbitals brings, so the crystal may be unstable against one.", "The values with spin–orbit coupling rest on a further run, with no atom moved. All the others leave it out. In our tests on four compounds of Pb, formation energies lay 0.12 eV per atom below measured enthalpies on average without the coupling, and 0.03 below with it.", "The hull is built from a list of measured and predicted phases of these elements, in the same method. Most of those were relaxed by a learned potential and then loosely by DFT, which in a few left the potential's cell as it was.", "In our tests the cohesive energies of 22 transition metals missed by 0.4 eV per atom on average, and a compound carries its elements' errors in proportion.", "Without spin–orbit coupling, which lowers free atoms of Tl, Pb, Bi and Po, the cohesive energy is too high.", "A label such as Pb1 counts that element's sites, in the structure's order.", "Our list of phases has no other structure of this formula, so none was compared.", "Its two gaps alone don't show whether spin–orbit coupling has inverted the bands.", "Without spin–orbit coupling, the gap in r²SCAN+rVV10 of a compound of Pb, Bi or Po can be far wider than the real one, as it is in PbTe and Bi₂Te₃.", "With spin–orbit coupling a gap in r²SCAN+rVV10 is usually too narrow, unless the bands are inverted, so it needn't be nearer the real one than the gap without."], "values": {"formation_energy_eV_per_atom": -0.808, "energy_above_hull_meV_per_atom": 48, "cohesive_energy_eV_per_atom": 3.88, "band_gap_eV": 0.78, "gap_is_direct": false, "least_direct_gap_eV": 1.16, "density_g_per_cm3": 8.16, "volume_Å3_per_atom": 28.54, "magnetic_order": "none", "formation_energy_with_spin_orbit_eV_per_atom": -0.735, "band_gap_with_spin_orbit_eV": 0.45, "least_direct_gap_with_spin_orbit_eV": 0.84, "dimensions_of_bonding": 3, "is_polar": false, "nearest_neighbours_Å": {"Hf–Se": 2.7, "Pb–Se": 2.91, "Tl–Se": 3.13}, "neighbours": {"Tl": "6 Se (2 at 3.13, 2 at 3.16 and 2 at 3.22 Å) [TlSe₆ octahedron, angles 74 to 99°]", "Pb1": "6 Se (4 at 2.99 and 2 at 3.36 Å)", "Pb2": "6 Se (2 at 2.91, 2 at 2.99 and 2 at 3.50 Å)", "Hf": "6 Se (4 at 2.70 and 2 at 2.75 Å) [HfSe₆ octahedron]", "Se1": "1 Hf at 2.75 Å, 3 Pb (2 at 2.91 and 1 at 3.36 Å) and 2 Tl at 3.22 Å", "Se2": "1 Hf at 2.70 Å, 3 Pb (2 at 2.99 and 1 at 3.50 Å) and 2 Tl at 3.13 and 3.16 Å"}, "lowest_mixture_of_other_formulas": [{"formula": "Tl2PbHfSe4", "space_group": "C2/c", "share_of_atoms": 0.667, "formation_energy_eV_per_atom": -0.949, "structure_is_from": "the Materials Project"}, {"formula": "PbSe", "space_group": "Fm-3m", "share_of_atoms": 0.333, "formation_energy_eV_per_atom": -0.669, "structure_is_from": "the Materials Project"}], "energy_above_that_mixture_meV_per_atom": 48}, "structure": {"cell": {"a": 7.685, "b": 13.283, "c": 7.172, "beta": 110.67}, "sites": [["Tl", "4g", 0, 0.171, 0], ["Pb", "2c", 0, 0, 0.5], ["Pb", "4h", 0, 0.3402, 0.5], ["Hf", "2b", 0, 0.5, 0], ["Se", "4i", 0.2882, 0, 0.2398], ["Se", "8j", 0.2225, 0.3573, 0.2328]], "relaxed_in": "r²SCAN+rVV10", "before_relaxation": {"source": "a calculated one from the Alexandria database", "space_group": "C2/m", "cell": {"a": 7.762, "b": 13.557, "c": 7.277, "beta": 110.7}, "sites": [["Tl", "4g", 0, 0.1738, 0], ["Pb", "2c", 0, 0, 0.5], ["Pb", "4h", 0, 0.3452, 0.5], ["Hf", "2b", 0, 0.5, 0], ["Se", "4i", 0.2865, 0, 0.2358], ["Se", "8j", 0.2213, 0.3596, 0.2322]]}}, "notes_on_the_results": {"notes": ["Through its 6 Se, Tl shares edges with 3 Tl, 6 Pb and 3 Hf, and corners with 6 Pb. Through its 6 Se, each Pb shares edges with 4 Tl, 6 Pb and 2 Hf, and corners with 4 Tl and 2 Hf. Through its 6 Se, Hf shares edges with 6 Tl and 6 Pb, and corners with 6 Pb.", "The formation energy is relative to hcp Tl, fcc Pb, hcp Hf and trigonal Se.", "No moments survive from a start with parallel spins.", "The band gap is indirect, from the zone-boundary point k = (0, 1, 0) to Γ. The least direct gap lies at Γ. Here k is in the reciprocal axes of the conventional cell."], "on_the_method": {"known_error": "On compounds with a large volume per atom in our tests, it missed measured formation enthalpies by 0.06 eV per atom and volumes by 1.7% on average. Its competing phases and elements may have used any of our builds. Put on one zero, their energies agreed within 0.13 meV per atom in nine of ten, but about one magnetic run in fifty ended in another state."}}, "run_times": {"relaxation_and_ground_state": ["The learned potential PET-MAD, first guess at the structure, which DFT may not use (12 atoms): 20 s on 4 vCPUs (Intel Xeon).", "r²SCAN+rVV10 single point, 2 runs (12 atoms): 16 s (36 k-points) and 29 s (30 k-points, spin-polarised) on 4 vCPUs (Intel Xeon).", "r²SCAN+rVV10 single point (12 atoms, 160 k-points): 17 s on 16 vCPUs (Intel Xeon).", "r²SCAN+rVV10 relaxation, 3 runs (12 atoms): from 12 s (120 k-points, 2 steps) to 23 s (4×4×4 k-mesh, 7 steps) on 16 vCPUs (Intel Xeon), summing to 48 s.", "r²SCAN+rVV10 single point with band energies, 2 runs (12 atoms, 80 k-points): 10 s (bands at 10 k-points) and 28 s (bands at 127 k-points) on 16 vCPUs (Intel Xeon).", "r²SCAN+rVV10+SOC single point with band energies, 2 runs (12 atoms, 36 k-points): 20 s (bands at 11 k-points) and 34 s (with a search for the band edges over many further k-points) on 16 vCPUs (Intel Xeon).", "Together these used 46 vCPU-minutes."]}}